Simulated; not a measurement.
{"formula": "AgAuF3", "space_group": "P2_1/c", "property": "Bader charges", "method": {"name": "r²SCAN, with Bader's analysis of the density", "program": "our DFT code", "known_error": "In our tests on over 100 crystals, our DFT code's and VASP's mean charges of an element differed by 0.01 e in the median, and by about 0.3 e at most, in perchlorates, where our DFT code's match a calculation with all the electrons."}, "notes": ["Sites are numbered by element in the order of the structure's list, and are given only where an element's atoms differ by 0.05 e or more.", "A Bader charge is not an oxidation state: in a salt it's usually smaller, and in an alloy it also counts how the atoms share the space.", "Our own script averages the atoms' charges, and gives any maximum of the density on a bond between two like atoms of a non-metal or metalloid to those atoms.", "The values leave out spin–orbit coupling.", "The remaining notes are on the crystal's structure and ground state.", "r²SCAN puts Cu's and Ag's filled d levels too high, so such a compound's gap is typically 1 to 2 eV too narrow, and can close."], "values": {"mean_charges_e": {"Ag": 0.86, "Au": 1.01, "F": -0.63}, "charges_of_unlike_sites_e": {"F1": -0.61, "F2": -0.66, "F3": -0.6}, "mean_basin_volumes_Å3": {"Ag": 17.9, "Au": 17.7, "F": 12.7}}, "structure": {"cell": {"a": 6.719, "b": 3.324, "c": 13.888, "beta": 107.95}, "sites": [["Ag", "4e", 0.1261, 0.1409, 0.1464], ["Au", "4e", 0.3853, 0.1817, 0.4218], ["F", "4e", 0.1481, 0.2363, 0.4757], ["F", "4e", 0.1873, 0.0044, 0.7984], ["F", "4e", 0.3944, 0.6389, 0.1427]], "relaxed_in": "r²SCAN", "starting_structure": "a calculated one from the Alexandria database"}, "ground_state": {"method": "r²SCAN", "program": "our DFT code", "energy_above_hull_meV_per_atom": 39, "magnetic_order": "none"}, "run_times": {"this_property": ["Our DFT code, r²SCAN single point with Bader charges (20 atoms, 140 k-points): 12 s on 16 vCPUs (AMD EPYC)."]}}